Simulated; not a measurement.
{"formula": "C16H26NiO2S4", "space_group": "P-1", "property": "band gap", "method": {"name": "HSE06, without phonons or spin–orbit coupling, but for the values that name the coupling", "program": "dft", "known_error": ""}, "notes": ["If this gap lies between the filled and the empty d levels of Ni, HSE06 may overstate it, since in pyrite it sets such levels over 1 eV farther apart than GW does (Zhang and Jiang, 2021, Front. Chem. 9, 747972).", "HSE06's band edges were sought on its k-mesh, at points where the ground state's bands lie at or near their edges, and where its own levels pointed to a narrower gap. So a place that symmetry doesn't fix is usually taken from those bands, and is only rough.", "Coordinates of k are in the reciprocal axes of the conventional cell."], "structure": {"cell": {"a": 6.542, "b": 7.874, "c": 10.243, "alpha": 105.8, "beta": 98.06, "gamma": 108.59}, "sites": [["Ni", "1a", 0, 0, 0], ["H", "2i", 0.0617, 0.7932, 0.4411], ["H", "2i", 0.0003, 0.7457, 0.1787], ["H", "2i", 0.1351, 0.0247, 0.6758], ["H", "2i", 0.1907, 0.4737, 0.943], ["H", "2i", 0.1022, 0.3872, 0.5039], ["H", "2i", 0.2391, 0.1204, 0.4735], ["H", "2i", 0.3002, 0.5834, 0.7489], ["H", "2i", 0.3552, 0.2265, 0.9179], ["H", "2i", 0.3643, 0.8425, 0.3027], ["H", "2i", 0.4886, 0.992, 0.7709], ["H", "2i", 0.4327, 0.9349, 0.5872], ["H", "2i", 0.4424, 0.3351, 0.5903], ["H", "2i", 0.5046, 0.4028, 0.8545], ["C", "2i", -0.0149, 0.6866, 0.813], ["C", "2i", 0.1602, 0.3692, 0.84], ["C", "2i", 0.1041, 0.317, 0.5824], ["C", "2i", 0.1486, 0.4582, 0.7269], ["C", "2i", 0.297, 0.1378, 0.692], ["C", "2i", 0.279, 0.2265, 0.5774], ["C", "2i", 0.3431, 0.2878, 0.8346], ["C", "2i", 0.4732, 0.0501, 0.6862], ["O", "2i", 0.0392, 0.4751, 0.2777], ["S", "2i", 0.2232, 0.2282, 0.1923], ["S", "2i", 0.2111, 0.8363, 0.9463]], "relaxed_in": "r²SCAN+rVV10", "starting_structure": "a measured one from the Crystallography Open Database"}, "values": {"band_gap_eV": 3.43, "gap_type": "indirect, but nearly direct", "valence_top_at": "zone-boundary point k = (0.5, 0, 0)", "conduction_bottom_at": "near k = (0.31, 0.23, −0.5)", "least_direct_gap_eV": 3.44, "least_direct_gap_at": "near k = (0.31, 0.23, −0.5)", "band_gap_with_spin_orbit_eV": 3.41}, "ground_state": {"method": "r²SCAN+rVV10", "program": "dft", "energy_above_hull_meV_per_atom": 108, "band_gap_eV": 1.78, "magnetic_order": "none"}, "notes_on_the_results": {"notes": ["The gap with spin–orbit coupling is HSE06's, less the 0.02 eV that the coupling takes from the gap in r²SCAN on this structure.", "The remaining notes are on the crystal's structure and ground state.", "Its volume ends 7% smaller than in the measured structure from which it began. The calculation leaves out thermal and zero-point expansion."]}, "run_times": {"this_property": ["HSE06 single point with band energies (49 atoms, 24 k-points, bands at 5 k-points): 24 s on 32 vCPUs (AMD EPYC).", "r²SCAN single point, 2 runs (49 atoms): 8 s (24 k-points) and 13 s (100 k-points) on 16 vCPUs (AMD EPYC).", "r²SCAN single point with band energies, 2 runs (49 atoms, 24 k-points): 12 s (bands at 38 k-points) and 19 s (bands at 92 k-points) on 16 vCPUs (AMD EPYC).", "r²SCAN+SOC single point with band energies (49 atoms, 24 k-points, with a search for the band edges over many further k-points): 20 s on 16 vCPUs (AMD EPYC).", "Together these used 32 vCPU-minutes.", "Of these, the runs added for a study of the band edges with spin–orbit coupling (methods run: r²SCAN, r²SCAN+SOC) used 19 vCPU-minutes.", "A calculation may also rest on runs that weren't added for it."]}}